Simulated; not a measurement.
{"formula": "Sn2Sb2Te5", "space_group": "P-3m1", "property": "band gap", "method": {"name": "HSE06, without phonons or spin–orbit coupling, but for the values that name the coupling", "program": "dft", "known_error": "In our tests HSE06 closed several narrow gaps, of up to 0.3 eV, and an optical one of 0.75 eV. A zero can also be false where the real crystal has a lower symmetry."}, "notes": ["The calculation keeps the crystal's symmetry, so it could miss a gap that needs orbitals or charges to order, or atoms to pair."], "caution": "The crystal's structure or ground state is in some doubt; see the notes after the results.", "structure": {"cell": {"a": 4.338, "c": 18.012}, "sites": [["Sn", "2c", 0, 0, 0.3293], ["Sb", "2d", "1/3", "2/3", 0.1075], ["Te", "1a", 0, 0, 0], ["Te", "2d", "1/3", "2/3", 0.4164], ["Te", "2d", "1/3", "2/3", 0.7983]], "relaxed_in": "r²SCAN+rVV10", "starting_structure": "a calculated one from the Alexandria database"}, "values": {"band_gap_eV": 0.0, "band_gap_with_spin_orbit_eV": 0.0}, "ground_state": {"method": "r²SCAN+rVV10", "program": "dft", "energy_above_hull_meV_per_atom": 16, "band_gap_eV": 0.0, "band_gap_with_spin_orbit_eV": 0.0, "magnetic_order": "none"}, "notes_on_the_results": {"notes": ["The valence and conduction bands overlap, by at least 0.13 eV.", "When HSE06 is made self-consistent with spin–orbit coupling, any gap is still under 0.05 eV.", "The remaining notes are on the crystal's structure and ground state.", "The ground state's bands, in r²SCAN+rVV10, touch or overlap only slightly, and that functional can close a real gap.", "Spin–orbit coupling takes the ground state's density of states at the Fermi level from 0.07 to 0.03 per eV per atom."]}, "run_times": {"this_property": ["HSE06 single point with band energies (9 atoms, 72 k-points, bands at 6 k-points): 3.0 min on 16 vCPUs (AMD EPYC).", "HSE06+SOC single point with band energies (9 atoms, 72 k-points, bands at 3 k-points): 7.6 min on 32 vCPUs (AMD EPYC).", "Together these used 4.8 vCPU-hours."]}}